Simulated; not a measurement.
{"property": "core-level binding energies and their shifts (XPS)", "surface": "bare Si₀.₅Ge₀.₅(100), with buckled dimers (p(2×2))", "species": "pyridine (pyridine), adsorbed whole. Its N is bonded to 1 Si of the surface.", "structure_from": "r²SCAN+rVV10 in our DFT code relaxed it, after a search with a learned potential. It's the lowest structure found in which the adsorbate stays whole, and its reactions, which may lead lower, weren't searched for. In that functional it lies at -1.95 eV from the clean slab and the free adsorbate.", "series": ["Core levels after adsorption of pyridine on the bare (100) faces of group IV, changing the crystal", "Core levels after adsorption of pyridine on Si₀.₅Ge₀.₅(100), changing how the surface is ended"], "slab": "The slab was cut from the bulk crystal, with 7 atomic layers and an H-capped back. The lowest 2 layers and their H are held. Here its cell has 28 Si, 28 Ge, 21 H, 5 C and N in all, on 1.22 nm², which makes 0.82 of the added species per nm². The alloy is one random arrangement, with each layer half Ge and every dimer Si–Ge, whereas Ge gathers at a real face.", "definition": "A binding energy is the energy that takes one electron out of that atom's core shell, with the other electrons relaxed and the nuclei held, as in the main line of an X-ray photoelectron spectrum (XPS). It counts from the clean face's vacuum level, with the substrate's own lines held where they are on the clean face, as spectra are aligned in practice. A measured spectrum counts from the sample's Fermi level, and so lies several eV lower, so it's the distances between the lines here, the substrate's included, that compare with one. A shift is this line less the other, so that a positive one is a higher binding energy. Its initial-state part is the change in the depth of the shell's Kohn–Sham level without a hole, and its final-state part is the rest, which is negative where the hole is better screened. Satellites, multiplets and vibrations are left out.", "method": "Plane-wave PAW DFT in VASP 6.6.1, in r²SCAN, HSE06 and PBEsol, all on that one structure, with a cutoff of 450 eV, real-space projectors, Gaussian smearing of 0.05 eV, a shifted 2×2 mesh, and the Coulomb kernel cut off across the vacuum. The PAW files are Si_GW, Ge_d, H, C and N_GW. Each energy is the difference of two self-consistent total energies, with and without the hole (ΔSCF). The hole is spherical and has no spin, and the rest of the core is frozen. The runs have no spin. The electron leaves the slab. Our own classical correction turns the thin slab, with a hole in every cell, into a thick solid with one hole. It treats the hole as a charge in a layered dielectric (after Komsa and Pasquarello, Phys. Rev. Lett. 110, 095505, 2013), whose permittivity is the slab's own answer to a field in r²SCAN. With a hole the bands' fillings are held, with few or no empty bands, so VASP's warnings of too few bands and of their order are expected. The energy is minimised until a step gains under 3 meV, or for at most 16 steps (twice, if those still gain over 30), in PBEsol from the ground state's orbitals, and then in each other functional from the last one's. That aims at the state which grows out of the ground state, though where the hole pulls an empty level down, electrons can drift into it. Ge's 3d shell is in the valence, so a hole in its 3p shell stands in for one in 3d. HSE06 took one point of that mesh, plus r²SCAN's change from there to the whole mesh. Charges are Bader's, from critic2, and count the hole's own. They're only a rough guide to a shift, since a hole makes its atom's basin swell, and the border between two atoms of one element moves easily. So a species' gain of Bader electrons overstates what the hole draws from the slab, most of all where its atom is bonded to the surface. A bond here is a distance within about 0.4 Å of the sum of two covalent radii.", "scale": "The calculation gives only differences, so each functional is made to match one measured line of each element, which no shift depends on: N 1s at 405.52 eV in NH3 gas (as given by Jana and Herbert, 2023); C 1s at 290.84 eV in CH4 gas (as given by Wang and Chong, 2025); Si 2p3/2 at 107.1 eV in SiH4 gas (our estimate from the 107.3 eV that Ozaki et al., 2016 give for Si 2p, which we take for the doublet's centre); Ge 3d5/2 at 36.85 eV in GeH4 gas (our estimate from the unresolved doublet's 36.9 eV in Perry and Jolly, 1973, on a later calibration).", "known_errors": "Our lab check was on bare and ended faces of Si, Ge, diamond and SiC, small organic molecules on Si and Ge, and bare III–V faces. r²SCAN missed 31 measured shifts between two lines of one element in one sample by 0.12 eV on average, or 25% of their mean size (HSE06 by 0.12 eV and PBEsol by 0.14 eV), and by 0.6 at most, and had the right sign in 24 of the 25 of 0.2 eV or more. It missed 6 distances between lines of unlike elements by 0.17 eV on average, or 0.06% (HSE06 by 0.16 eV and PBEsol by 0.24 eV), and by 0.3 at most. In a change of those from one species or surface to another it missed by 0.23 eV, or 25% of the changes' mean size. That met our own marks. On the molecules by which we chose the PAW files, r²SCAN's shifts differed on average from those of all-electron PySCF, whose whole core relaxes, by 0.04 eV for N (1%; 8 molecules; 0.02 eV in the final-state part alone), 0.05 eV for C (1%; 10 molecules; 0.03 eV in the final-state part alone), 0.18 eV for Si (7%; 6 molecules; 0.11 eV in the final-state part alone) and 0.04 eV for Ge (1%; 5 molecules; 0.10 eV in the final-state part alone). In tests on a few insulators and semiconductors, a line moved by 0.03 eV on average and 0.16 at most with the holes twice as far apart, at the same coverage (21 holes, in PBEsol); by 0.03 eV on average and 0.10 at most with a thicker slab (9 holes, in PBEsol); by 0.01 eV on average and 0.08 at most with a finer k-mesh (15 holes, in PBEsol); by 0.03 eV on average and 0.13 at most with a cutoff of 600 eV and exact projectors (9 holes, in r²SCAN). Between our thin slabs of one compound, the distance of the substrate's own lines from each other varies by up to about 0.4 eV (0.7 in SrTiO₃). No shift of a surface species from a free molecule was checked against measurements, and such a one also has the error of the face's vacuum level. The lines are for this coverage, and include the field of the species in the other cells. In three PBEsol tests outside metals, a quarter of the coverage moved a line by 0.14 to 0.37 eV, or 14 to 27% of the species' change to the vacuum level. A line also depends on its structure: bonds 0.02 Å shorter moved one molecule's Hf 4f by 0.22 eV.", "substrate": {"about": "Its own lines are of a hole on one atom near the clean slab's middle, which is only 4 Å under its outermost atoms, moved by their initial-state shifts to the mean of that element's atoms there.", "binding_energy_eV": {"Si 2p3/2": {"r²SCAN": 104.21, "HSE06": 104.23, "PBEsol": 104.29}, "Ge 3d5/2": {"r²SCAN": 33.92, "HSE06": 33.94, "PBEsol": 33.93}}, "standard_deviation_of_those_atoms'_levels_in_r²SCAN_eV": {"Si": 0.13, "Ge": 0.08}, "electronic_permittivity_in_the_slab's_middle_in_r²SCAN": 14.5, "change_of_the_vacuum_level_from_the_clean_face's_in_r²SCAN_eV": -1.29}, "lines": [{"line": "N 1s", "atom": "N1", "which_is": "N in pyridine, bonded to 2 C, and to Si of the surface", "atoms_like_it_with_itself": 1, "bond_lengths_ang": {"C": [1.35, 1.35], "surface Si": [1.89]}, "height_over_the_clean_face's_outermost_heavy_atom_ang": 1.1, "doubt": "Its energy was slow to settle, probably as electrons drifted into a level that the hole pulls down. So every functional's value may include some or all of that transfer, and a measured line may be split, or lie higher. ", "binding_energy_eV": {"r²SCAN": 405.34, "HSE06": 405.48, "PBEsol": 405.25}, "shifts": [{"from": "free pyridine's N bonded to 2 C", "eV": {"r²SCAN": 0.76, "HSE06": 0.86, "PBEsol": 0.56}, "initial-state_part_in_r²SCAN_eV": 3.5, "final-state_part_in_r²SCAN_eV": -2.74}], "in_r²SCAN": {"bader_charge_without_and_with_the_hole_e": [-1.54, -1.35], "species'_gain_of_bader_electrons_with_the_hole": 0.52, "correction_for_the_hole's_images_already_included_eV": 2.49}}, {"line": "C 1s", "atom": "C2", "which_is": "C in pyridine, bonded to H, N and C", "atoms_like_it_with_itself": 2, "bond_lengths_ang": {"H": [1.08], "N": [1.35], "C": [1.38]}, "height_over_the_clean_face's_outermost_heavy_atom_ang": 1.3, "doubt": "Its energy was slow to settle, probably as electrons drifted into a level that the hole pulls down. So every functional's value may include some or all of that transfer, and a measured line may be split, or lie higher. ", "binding_energy_eV": {"r²SCAN": 290.85, "HSE06": 291.04, "PBEsol": 290.77}, "shifts": [{"from": "free pyridine's C bonded to H, N and C", "eV": {"r²SCAN": -0.48, "HSE06": -0.36, "PBEsol": -0.63}, "initial-state_part_in_r²SCAN_eV": 2.19, "final-state_part_in_r²SCAN_eV": -2.67}], "in_r²SCAN": {"bader_charge_without_and_with_the_hole_e": [0.53, -0.75], "species'_gain_of_bader_electrons_with_the_hole": 0.54, "correction_for_the_hole's_images_already_included_eV": 2.5}}, {"line": "C 1s", "atom": "C3", "which_is": "C in pyridine, bonded to H and 2 C", "atoms_like_it_with_itself": 3, "bond_lengths_ang": {"H": [1.08], "C": [1.38, 1.39]}, "height_over_the_clean_face's_outermost_heavy_atom_ang": 3.2, "doubt": "Its energy was slow to settle, probably as electrons drifted into a level that the hole pulls down. So every functional's value may include some or all of that transfer, and a measured line may be split, or lie higher. ", "binding_energy_eV": {"r²SCAN": 290.44, "HSE06": 290.58, "PBEsol": 290.34}, "shifts": [{"from": "free pyridine's C bonded to H and 2 C (the one at 290.70 eV in r²SCAN, 1.39 and 1.39 Å from its heavy neighbours)", "eV": {"r²SCAN": -0.26, "HSE06": -0.16, "PBEsol": -0.46}, "initial-state_part_in_r²SCAN_eV": 1.88, "final-state_part_in_r²SCAN_eV": -2.14}], "in_r²SCAN": {"bader_charge_without_and_with_the_hole_e": [0.17, -1.22], "species'_gain_of_bader_electrons_with_the_hole": 0.47, "range_of_the_like_atoms'_initial-state_shifts_from_this_one_eV": [-0.07, 0.21], "correction_for_the_hole's_images_already_included_eV": 2.75}}, {"line": "Si 2p3/2", "atom": "Si4", "which_is": "surface Si bonded to 2 Si and Ge, and to N of the species", "atoms_like_it_with_itself": 1, "bond_lengths_ang": {"Si": [2.36, 2.37], "Ge": [2.52], "species N": [1.89]}, "height_over_the_clean_face's_outermost_heavy_atom_ang": -0.6, "binding_energy_eV": {"r²SCAN": 104.78, "HSE06": 104.83, "PBEsol": 104.81}, "shifts": [{"from": "the substrate's own line", "eV": {"r²SCAN": 0.57, "HSE06": 0.6, "PBEsol": 0.51}, "initial-state_part_in_r²SCAN_eV": 0.38, "final-state_part_in_r²SCAN_eV": 0.19}], "in_r²SCAN": {"bader_charge_without_and_with_the_hole_e": [0.33, -0.37], "correction_for_the_hole's_images_already_included_eV": 2.36}}], "agreement_of_the_functionals": {"shifts_whose_sign_they_agree_on": 4, "shifts_whose_sign_they_disagree_on": 0, "their_mean_span": "0.24 eV, or 46% of the shifts' mean size"}, "clean_face's_top_atoms'_binding_energies_in_r²SCAN_eV": ["Si bonded to 3 Ge, 0.9 Å deep: 104.36", "Si bonded to Si and 2 Ge, 0.9 Å deep: 104.31", "Si bonded to 2 Si and Ge, 0.9 Å deep: 104.28", "Si bonded to Si and 3 Ge, 1.6 Å deep: 104.17"], "structure": {"about": "In Å, with z along the outward normal. The atoms with lines are numbered, and the rest of the species and the slab's nearest atoms follow.", "cell_ang": [[11.067, 0.0, 0.0], [0.0, 11.067, 0.0], [0.0, 0.0, 24.0]], "atoms": ["N1 0.00 0.00 0.00", "C2 -0.30 1.29 0.23", "C3 -0.77 -0.56 2.18", "Si4 0.63 -0.59 -1.69", "C -1.07 0.78 2.43", "C -0.23 -0.92 0.97", "C -0.83 1.71 1.43", "H -1.49 1.08 3.38", "H -0.95 -1.32 2.93", "H 0.03 -1.94 0.72", "H -0.10 1.98 -0.58", "H -1.06 2.76 1.57", "Si 1.58 1.28 -2.77", "Si -1.28 -1.59 -2.66", "Ge 2.45 -2.22 -1.09", "Ge -2.30 -3.25 -1.13", "Ge -1.39 4.17 -2.72", "Ge -3.13 3.30 -1.08", "Ge 3.19 2.18 -1.09", "Si 2.81 -0.07 -4.24", "Ge 0.02 -2.81 -4.23", "Si 0.11 2.72 -4.01"]}, "run_times": ["the ground state of a slab in VASP, in PBEsol and then r²SCAN, with its answer to a field (83 atoms): 1,057 s on 16 vCPUs (AMD EPYC).", "the ground state of a slab in VASP, in PBEsol and then r²SCAN and then HSE06 (83 atoms): 1,360 s on 16 vCPUs (AMD EPYC).", "a core hole of a slab in VASP, in PBEsol and then r²SCAN, 4 runs (83 atoms): 331 to 703 s each on 16 vCPUs (AMD EPYC, Intel Xeon).", "a core hole of a slab in VASP, in PBEsol and then r²SCAN and then HSE06, 4 runs (83 atoms): 699 to 913 s each on 16 vCPUs (AMD EPYC, Intel Xeon)."]}